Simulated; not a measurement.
{"what": "The passage of one P atom through monolayer 1H-WS₂ with one S vacancy in the upper face.", "series": ["Non-metal atoms through monolayer 1H-WS₂ with one S vacancy in the upper face (the atom changes)", "P atoms through openings in monolayer 1H-WS₂ (the opening changes)", "P atoms through sheets with one chalcogen vacancy in the upper face (the sheet changes)"], "method": "Plane-wave PAW DFT in VASP 6.6.1, with Gaussian smearing of 0.01 eV, and a correction of the energy for the cell's dipole. Structures, and every value that names no other method, are from r²SCAN+rVV10 on Γ alone, at its own lattice constant. Structures, paths and vibrations are on quicker settings (450 eV, coarser grids and softer datasets), and the values under energies are single points at 500 eV. At each minimum and top the next lower total moment was tried too. So was the next higher, if the free guest and the empty sheet have that much, if moments were opposed, or if the gap for turning a spin was under 1.2 eV. Where a low-lying state had two or more unpaired electrons on separate atoms, one start with those opposed was tried as well. The values of HSE06+D3(BJ), rev-vdW-DF2, RPBE+D3(0) are single points at those structures, from r²SCAN+rVV10's lowest spin state and any of another total within 0.4 eV, and not their own minima or saddles. D3 is added by the library dftd3, with no three-body term. Each value under energies includes the change that r²SCAN+rVV10 gave on a shifted 2×2 k-mesh. The periodic cell is neutral, with one guest, and the sheet free-standing, with no substrate or field. Spin is collinear, with no spin–orbit coupling. Energies are static, with no zero-point or thermal terms, except where they say so.", "search": "The learned potential PET-MAD-S 1.6 proposed the structures: it dropped the atom on up to ten spots of each face (or of one, where they're alike) and put it at 16 random places in the sheet, all within 2.4 Å of the defect's middle, and relaxed 14 ways through, of which 2 had their minima relaxed in DFT. The minima and tops given here were then relaxed in r²SCAN+rVV10, with every atom free and the cell fixed, by our own optimiser. A hop's images were roughly relaxed across it, each with a spring to its proposed place, and its saddle was then converged with no spring. A saddle's order was tested only in the guest's own vibrations. The atom was also dropped into the widest channel in r²SCAN+rVV10 itself, and straight over the potential's best landing if that lay within the sheet and no other drop had reached it. The path is the lowest over all those hops, which may be joined through copies by symmetry. Hops that looked far lower than the highest weren't climbed. No path was tried on which the atom stays behind in place of one of the sheet's, or carries one away, so a lower route may exist.", "lab_check": "This kind missed its only measured barrier: r²SCAN+rVV10 gives 4.2 eV for H through flat graphene, four times the 1.0 eV that one lab infers for it (Sun et al., arXiv:1912.09220), perhaps of another process. H's binding to graphene is within 3% of a value inferred from its lifetime on graphite, and Si's bond in graphene's vacancy within 4% of its imaged length. Six of seven observed sites or moments are right. The exception is H on h-BN, which is seen on B in a thin film, and here rests unbonded. Nothing is checked for the chalcogenides, or for a barrier at a defect.", "known_errors": "The search can miss a lower path or minimum. Two random cases that were searched again, harder and from another seed, gave the same within 1 meV, which is too few to say how often. The cell's size is still untested for atoms. The other functionals are at the main one's lattice constant, so part of their spread is strain. In graphene and h-BN, RPBE gains about 0.8 eV for each Å by which the sheet's bonds lengthen in all, which can be most of a low barrier, and rev-vdW-DF2 a third of that. ", "definitions": "A minimum counts if the guest has pulled none of the sheet's atoms from its place and lies within 3.2 Å of the defect's axis, or else only where no other was found. A landing is the lowest such one that an atom dropped from that side relaxed into, which can lie within the sheet, or any lower one on the paths at over 2.1 Å from the middle on that side, if the way from there has the same top. A barrier is the path's top over that landing, so it leaves out the energy to get away again afterwards. The binding energy is the free atom's and the empty sheet's, less that of the deepest minimum that counts, which needn't lie on the path. A height is over the sheet's middle plane, as that lies about the atom.", "empty_sheet": {"cell": "W27S53", "lattice_constant_A": 3.175, "faces_are_alike": false, "widest_straight_channel_radius_to_the_nuclei_A": 1.76, "cell_moment_muB": 0, "gap_between_the_cells_levels_at_Γ_eV": {"r²SCAN+rVV10": 1.48, "HSE06+D3(BJ)": 1.93}, "about": "It was relaxed from the lowest form that an earlier search, in our DFT code, had found from starts near the plain cut. One whose atoms have hopped to other sites could be lower.", "largest_move_as_the_opening_relaxed_A": 0.13}, "free_atom_moment_muB": {"r²SCAN+rVV10": 3.0, "HSE06+D3(BJ)": 3.0, "rev-vdW-DF2": 3.0, "RPBE+D3(0)": 3.0}, "outcome": "There is no barrier to give, as no path gave a reliable top. The roughly relaxed images of a path with no reliable top rise to about 5.6 eV over the upper landing, in r²SCAN+rVV10 on the quicker settings, though they may have skipped a higher point, or lie over a lower way.", "energies": {"binding_energy_eV": {"r²SCAN+rVV10": 4.52, "HSE06+D3(BJ)": 5.01, "rev-vdW-DF2": 4.61, "RPBE+D3(0)": 4.33}, "deepest_minimum_over_an_adatom_on_the_perfect_sheet_eV": {"r²SCAN+rVV10": -3.94, "HSE06+D3(BJ)": -4.33, "rev-vdW-DF2": -3.86, "RPBE+D3(0)": -3.62}}, "agreement": {"binding_energy": "The 4 functionals span 0.68 eV (15% of r²SCAN+rVV10's value), and agree on the sign."}, "landing_from_above": {"height_A": 1.54, "nearest_neighbours_A": {"W": [2.39, 2.39, 2.4]}, "moment_in_the_guest's_paw_sphere_muB": 0.13, "guest_bader_charge_e": -0.49, "largest_move_of_a_sheet_atom_A": 0.14, "cell_moment_muB": {"r²SCAN+rVV10": 1.0, "HSE06+D3(BJ)": 1.0, "rev-vdW-DF2": 1.0, "RPBE+D3(0)": 1.0}, "gap_between_the_cells_levels_at_Γ_eV": {"r²SCAN+rVV10": 0.18, "HSE06+D3(BJ)": 0.44}}, "landing_from_below": {"height_A": -3.64, "nearest_neighbours_A": {"S": [2.03]}, "moment_in_the_guest's_paw_sphere_muB": 0.38, "guest_bader_charge_e": 0.28, "largest_move_of_a_sheet_atom_A": 0.05, "cell_moment_muB": {"r²SCAN+rVV10": 1.0, "HSE06+D3(BJ)": 1.0, "rev-vdW-DF2": 1.0, "RPBE+D3(0)": 1.0}, "gap_between_the_cells_levels_at_Γ_eV": {"r²SCAN+rVV10": 0.55, "HSE06+D3(BJ)": 0.99}}, "structures": {"about": "Cartesian positions in Å, from r²SCAN+rVV10, of the guest and then of 24 of the sheet's atoms about its way.", "cell": [[14.286, 8.248, 0.0], [-14.286, 8.248, 0.0], [0.0, 0.0, 17.0]], "empty": ["W 3.14 -1.81 -0.03", "W 1.52 0.88 -0.08", "S 3.08 0.00 1.52", "S 3.16 0.02 -1.60", "W 4.74 0.92 0.00", "W -1.52 0.88 -0.08", "S 0.00 0.00 -1.69", "W -3.16 3.65 0.00", "S -1.54 2.66 1.52", "S -1.60 2.73 -1.60", "W 0.00 3.63 -0.03", "S 1.54 2.66 1.52", "S 1.60 2.73 -1.60", "W 3.16 3.65 0.00", "W -3.14 -1.81 -0.03", "S -1.54 -2.66 1.52", "S -1.56 -2.75 -1.60", "W 1.58 -4.56 0.00", "W 0.00 -1.75 -0.08", "S 1.54 -2.66 1.52", "S 1.56 -2.75 -1.60", "W -4.74 0.92 0.00", "S -3.08 0.00 1.52", "S -3.16 0.02 -1.60"], "landing_from_above": ["P 0.00 0.00 1.54", "W 3.19 -1.84 0.01", "W 1.59 0.92 0.01", "S 3.19 -0.01 1.56", "S 3.18 -0.01 -1.55", "W 4.77 0.91 0.00", "W -1.59 0.92 0.01", "S 0.00 0.00 -1.56", "W -3.17 3.67 0.00", "S -1.59 2.76 1.56", "S -1.58 2.76 -1.55", "W 0.00 3.68 0.01", "S 1.59 2.76 1.56", "S 1.58 2.76 -1.55", "W 3.17 3.67 0.00", "W -3.19 -1.84 0.01", "S -1.60 -2.76 1.56", "S -1.60 -2.75 -1.55", "W 1.60 -4.58 0.00", "W 0.00 -1.84 0.01", "S 1.60 -2.76 1.56", "S 1.60 -2.75 -1.55", "W -4.77 0.91 0.00", "S -3.19 -0.01 1.56", "S -3.18 -0.01 -1.55"], "landing_from_below": ["P 0.02 0.02 -3.68", "W 3.14 -1.82 -0.03", "W 1.53 0.89 -0.09", "S 3.08 0.00 1.52", "S 3.17 0.02 -1.60", "W 4.74 0.91 0.00", "W -1.53 0.91 -0.07", "S -0.01 -0.01 -1.65", "W -3.16 3.65 0.00", "S -1.54 2.68 1.54", "S -1.60 2.73 -1.60", "W 0.00 3.63 -0.03", "S 1.54 2.67 1.52", "S 1.60 2.74 -1.60", "W 3.16 3.65 0.00", "W -3.14 -1.81 -0.03", "S -1.55 -2.68 1.53", "S -1.56 -2.75 -1.59", "W 1.58 -4.57 0.01", "W 0.01 -1.78 -0.06", "S 1.55 -2.68 1.54", "S 1.56 -2.76 -1.59", "W -4.74 0.92 0.01", "S -3.09 0.00 1.53", "S -3.16 0.03 -1.59"]}, "run_times": ["r²SCAN+rVV10 relaxations of the perfect sheet's unit in VASP, at eight lattice constants (3 atoms): 508 s on 32 vCPUs (AMD EPYC).", "r²SCAN+rVV10 relaxation in VASP, with any trials of other spin states, 14 runs (80 to 81 atoms): 297 to 8,170 s each on 32 vCPUs (AMD EPYC, Intel Xeon).", "a search for resting places and paths, by the learned potential PET-MAD-S 1.6 (81 atoms): 1,743 s on 8 vCPUs (AMD EPYC).", "r²SCAN+rVV10 relaxation of one image across its path, in VASP, 103 runs (81 atoms): 1,110 to 8,318 s each on 16 vCPUs (AMD EPYC, Intel Xeon).", "r²SCAN+rVV10 search for a saddle in VASP, with the guest's vibrations and any trials of other spin states there, 8 runs (81 atoms): 2,449 to 24,726 s each on 32 vCPUs (AMD EPYC, Intel Xeon).", "r²SCAN+rVV10 search for the lowest crossing of two spin states, in VASP, 7 runs (81 atoms): 5,494 to 18,375 s each on 32 vCPUs (AMD EPYC).", "r²SCAN+rVV10 search for a saddle in VASP, which didn't settle (81 atoms): 3,829 s on 32 vCPUs (AMD EPYC).", "single points in VASP, with any trials of other spin states, by r²SCAN+rVV10, rev-vdW-DF2, RPBE+D3(0), 4 runs (80 to 81 atoms): 2,289 to 12,149 s each on 16 vCPUs (AMD EPYC, Intel Xeon).", "single points in VASP, with any trials of other spin states, by r²SCAN+rVV10, HSE06+D3(BJ), 4 runs (80 to 81 atoms): 2,567 to 7,684 s each on 32 vCPUs (AMD EPYC, Intel Xeon).", "single points in VASP, with any trials of other spin states, by r²SCAN+rVV10 (80 atoms): 7,228 s on 16 vCPUs (AMD EPYC).", "the guest's vibrations by finite differences, in r²SCAN+rVV10, in VASP (81 atoms): 4,841 s on 16 vCPUs (Intel Xeon).", "single points in VASP, with any trials of other spin states, by r²SCAN+rVV10, rev-vdW-DF2, RPBE+D3(0) (1 atoms): 655 s on 8 vCPUs (AMD EPYC).", "single points in VASP, with any trials of other spin states, by r²SCAN+rVV10, HSE06+D3(BJ) (1 atoms): 441 s on 8 vCPUs (AMD EPYC).", "single points in VASP, with any trials of other spin states, by r²SCAN+rVV10 (1 atoms): 112 s on 8 vCPUs (AMD EPYC)."]}